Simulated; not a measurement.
{"formula": "BaPtSi", "space_group": "P2_1/c", "property": "band gap", "method": {"name": "HSE06, without phonons or spin–orbit coupling", "program": "dft", "known_error": "In our tests HSE06 closed several narrow gaps, of up to 0.3 eV, and an optical one of 0.75 eV. A zero can also be false where the real crystal has a lower symmetry."}, "structure": {"cell": {"a": 6.658, "b": 6.749, "c": 7.865, "beta": 118.77}, "sites": [["Ba", "4e", 0.1851, 0.1315, 0.3815], ["Pt", "4e", 0.3947, 0.608, 0.321], ["Si", "4e", 0.3178, 0.6455, 0.5884]], "relaxed_in": "r²SCAN", "starting_structure": "a calculated one from the Alexandria database"}, "values": {"band_gap_eV": 0.0, "band_gap_with_spin_orbit_eV": null}, "ground_state": {"method": "r²SCAN", "program": "dft", "energy_above_hull_meV_per_atom": 80, "band_gap_eV": 0.0, "band_gap_with_spin_orbit_eV": 0.0, "magnetic_order": "none"}, "notes_on_the_results": {"notes": ["HSE06 with spin–orbit coupling wasn't run, since so plain a metal would have no gap with it either.", "The remaining notes are on the crystal's structure and ground state.", "The crystal lies 80 meV per atom above another structure of this formula, one from the Materials Project in space group P2_13."]}, "run_times": {"this_property": ["HSE06 single point with band energies (12 atoms, 48 k-points, bands at 9 k-points): 34 s on 16 vCPUs (Intel Xeon)."]}}